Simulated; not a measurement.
{"title": "Selective deposition: binding and first reactions of Mo(CO)₆ [hexacarbonylmolybdenum] on bare WC(0001), ending in W", "notation": "A star marks what is bound to the surface. CO is carbonyl.", "series": [{"series": "Selective deposition: Mo(CO)₆ [hexacarbonylmolybdenum] on each surface", "what_changes": "the surface"}, {"series": "Selective deposition: each precursor on bare WC(0001), ending in W", "what_changes": "the precursor"}], "method": {"slab": "The slab was cut from the bulk crystal, with 7 atomic layers, and W outermost on both sides. The lowest 3 are held at the bulk's places. For this record DFT relaxed all but the 36 held atoms of the slab's 84 (W₄₈C₃₆), in a periodic cell of 10.07 by 10.07 Å at 120° (0.88 nm²) that is 30 Å high.", "dft": "Plane-wave PAW DFT, with a cutoff of 540 eV (around which the plane waves fade out), a 3×3 mesh of k-points centred on Γ, Gaussian smearing of 0.2 eV and a dipole correction. Each gas is one molecule in a box, at the same cutoff. Structures were converged on r²SCAN+rVV10's own forces, to 0.03 eV/Å unless a doubt says otherwise, by our optimiser, in which a learned potential only chooses the next point. Each energy is then a single point with a search for lower electronic states, magnetic ones included. The values in optB88-vdW, rev-vdW-DF2 and RPBE are such single points on r²SCAN+rVV10's structures, and not those methods' own minima or saddles. RPBE has no dispersion term, so can put a state that dispersion binds, as it does a large adsorbed molecule, far too high.", "search_for_poses": "Poses of the whole molecule were proposed by the learned potential PET-MAD-S 1.6.0 and another learned potential, from 240 starts and by brief heating. DFT relaxed 7 of the lowest. The bound state is the lowest that stayed whole, of those and of the reactions' own starts, and a lower one may exist.", "search_for_reactions": "The sorts of reaction were chosen by rule, from the molecule's groups and the face's sites. Each was searched with the potential PET-MAD (PET-MAD-S 1.6, learned from r²SCAN without spin), with D3(BJ) added, from many docked starts at a few sites of each kind and from the lowest poses, by climbing from half-made bonds and by driving them. DFT followed the likeliest paths of the likeliest sorts, going by their tops and by how firmly their products are held. A product is its own path's, and a lower one may lie at another site. A saddle has a negative curvature in DFT, and was followed down on both sides. No barrier was searched for between the gas, the bound state and a path's own start. A lower path, or another reaction altogether, may exist.", "warnings": "The optimiser's points go through the program's interface for dynamics, which can warn of a trajectory's energy whenever the search jumps to an unrelated structure. A real change of electronic state at a given structure shows against its single point, and is then listed as a doubt.", "states": "All of these are r²SCAN+rVV10's, unless a key names another method. An atom's number is its place in the cell, and a bonded neighbour is any atom within about 1.3 times the sum of the covalent radii, which at a saddle can be a mere contact. Energies count from the surface before the step, with any arriving gas far away. An imaginary wavenumber is from DFT's curvature along a direction that the optimiser's model gave, so its size is a lower limit. Where a molecule has no bound empty level, its LUMO is a state of its box. A d band's centre is taken from 10 eV below the Fermi level to 5 eV above. The dipole is the whole cell's, and is positive where its positive end is on top. Positions are those of the molecule and the atoms that hold it, with the vacuum along +z."}, "known_errors": ["This method's transition states missed our check against measurements: r²SCAN+rVV10 put 18 of 19, mostly of small molecules on silicon and metals, lower against the gas than experiments do, and was off by 0.38 eV on average (76% of their mean size, or 3.7 decades in a rate at 250 °C), and rev-vdW-DF2 by 0.30 eV (59%). A second check judged r²SCAN+rVV10's mean errors by pass marks that we fixed beforehand. Its measurements are mostly of small molecules, and its desorptions mostly of weakly bound ones, near 200 K. The 55 free-energy barriers to desorption from metals were 22% off, mostly too high, which passes, but is no better than guessing one value for all (rev-vdW-DF2 was 30% off, mostly too low, and misses). Without Au and Ag r²SCAN+rVV10's error is 32%, which would miss. The 31 on bare oxides and graphite were 18% off, which passes (rev-vdW-DF2 was 29% off, and misses). The 20 prefactors of desorption were 1.5 decades off, mostly too high, which only just passes, but is no better than guessing one value for all. The 16 free-energy barriers to a first reaction on metals were 26% off, mostly too low, which misses (rev-vdW-DF2 was 26% off, mostly too low, and misses). The 14 free-energy barriers to a layer's decomposition on metals were 51% off, mostly too high, which misses, and is no better than guessing one value for all (rev-vdW-DF2 was 50% off, and misses). The worst was four times too high, in a perfect layer that left its fragments no free site, and 3 more layers gave no value. The 10 chances that a precursor reacts at a collision were 4.2 decades off, too high in 8, which misses, and is no better than guessing one value for all (rev-vdW-DF2 was 4.0 decades off, too high in 8, and misses). About half of those references are our estimates from the dose that saturates a face, whereas the calculation is for its best site. The 12 chances that H₂ or CH₄ reacts at a collision with a metal were 1.6 decades off, too high in 12, which passes (rev-vdW-DF2 was 1.0 decades off, too high in 10, and passes). The 43 full layers' densities were 27% off, which misses. On metals the outcome was right for 42 of 43 molecules that react on heating, and 18 of 27 that leave whole, which misses. Another 5 of its slowest cases hadn't ended. No rate was checked for a precursor of Mo, Ru or Hf, on a native oxide, or for any precursor on a layer.", "In r²SCAN+rVV10, 39 bound states moved by 0.02 eV on average (1% of the binding), and by 0.2 eV at most. The tops of 34 fastest reactions moved by 0.11 eV (11% of the barrier): four were lower by 0.1 to 0.5 eV, and three were higher, the worst by 0.8 and 1.2 eV. Once a slower reaction's top fell by 0.5 eV, which made it the fastest. Both searches share their potentials and their rules for sites, so they can miss the same path.", "Outside the rates, energies are electronic ones, extrapolated to no smearing, with no zero-point, thermal or entropy terms and no spin–orbit coupling. They hold for this slab and coverage, and the slab's size wasn't varied for this case.", "The face is one ideal slab, without steps, defects or impurities other than any that its description names, and it carries one such molecule in each cell.", "These are calculated steps on ideal slabs, and no forecast of whether or where a film grows, even where the methods agree. A rule that we built on such steps called 22 of 50 published cases of selective deposition rightly (44%), where always saying “no selectivity” gets 25."], "binding": {"value": {"quantity": "adsorption energy, which is negative where it binds. With its sign turned it's the barrier to desorption, if none lies in the way of adsorption", "eV": {"r²SCAN+rVV10": -5.18, "optB88-vdW": -4.43, "rev-vdW-DF2": -4.65, "RPBE": -1.72}, "agreement": "The slab's 3 methods with dispersion agree on the sign, and span 0.75 eV, or 14% of r²SCAN+rVV10's value. RPBE, without dispersion, has the same sign as r²SCAN+rVV10."}, "relaxed_poses_above_the_lowest_in_r²SCAN+rVV10_eV": "0.00 (it reacted), 0.33 (it reacted), 0.34, 0.39, 0.43, 0.48, 0.83. These are the relaxations' own energies, before any search for a lower magnetic state.", "held_by": "6 bonds between its C and the face's W and 6 bonds between its O and the face's W", "shortest_distances_Å": {"its C to the face's W": 1.97, "its O to the face's W": 2.13}, "its_most_stretched_bond": "C–O, by 17%", "states": {"the surface alone": {"bonded_neighbours_Å": {"W80": "C69 2.16, C68 2.16, C65 2.16", "W83": "C67 2.16, C71 2.16, C68 2.16"}, "bader_charges_e": {"W80": 0.72, "W83": 0.72}, "work_function_eV": 5.17, "d_band_centres_from_the_fermi_level_eV": {"W80": -0.37, "W83": -0.37}, "dipole_e_Å": -0.01}, "the free molecule": {"bonded_neighbours_Å": {"Mo85": "C94 2.05, C86 2.05, C92 2.05, C90 2.05, C88 2.05, C96 2.05", "C86": "O87 1.14, Mo85 2.05", "C90": "O91 1.14, Mo85 2.05"}, "bader_charges_e": {"Mo85": 1.45, "C86": 0.93, "C90": 0.93}, "homo_lumo_gap_eV": {"r²SCAN+rVV10": 3.91}}, "the bound molecule": {"bonded_neighbours_Å": {"W80": "C86 1.97, C65 2.15, C68 2.17, C69 2.27", "W83": "C90 1.97, C71 2.15, C68 2.17, C67 2.27", "Mo85": "C92 2.04, C94 2.04, C96 2.04, C86 2.25, C88 2.25, C90 2.25", "C86": "O87 1.34, W80 1.97, W84 2.39, Mo85 2.25", "C90": "O91 1.34, W83 1.97, W79 2.39, Mo85 2.25"}, "bader_charges_e": {"W80": 1.13, "W83": 1.13, "Mo85": 1.29, "C86": -0.16, "C90": -0.16, "sum over the atoms from the gas": -3.41}, "work_function_eV": 5.05, "dipole_e_Å": 0.05}}, "vibrations": {"method": "r²SCAN+rVV10, harmonic, with imaginary wavenumbers written as negative", "moving_atoms": "C6MoO6", "zero_point_energy_less_the_reactants_eV": -0.04, "wavenumbers_per_cm": [2098, 2050, 2049, 1177, 1166, 1165, 676, 644, 644, 543, 515, 514, 489, 472, 472, 437, 429, 429, 421, 406, 406, 393, 386, 386, 297, 290, 290, 228, 228, 212, 181, 129, 129, 74, 68, 67, 51, 50, 42]}, "positions_Å": "C65 -3.38 -2.97 13.06; C67 -0.83 -4.36 13.14; C68 -0.84 -1.45 13.10; C69 -3.36 -0.01 13.14; C71 1.74 -2.89 13.06; W74 2.66 -1.47 14.47; W75 -0.15 0.07 14.49; W78 2.52 1.40 14.51; W79 -2.60 -4.47 14.47; W80 -2.50 -1.62 14.49; W81 -4.99 0.03 14.51; W82 -0.05 -5.79 14.51; W83 0.14 -2.81 14.49; W84 -2.57 1.58 14.47; Mo85 -0.84 -1.45 16.87; C86 -2.53 -0.29 15.94; O87 -3.45 0.65 16.17; C88 1.01 -0.57 15.94; O89 2.28 -0.24 16.17; C90 -1.00 -3.49 15.94; O91 -1.35 -4.76 16.17; C92 -0.87 0.23 18.01; O93 -0.93 1.19 18.63; C94 -2.29 -2.32 18.01; O95 -3.09 -2.85 18.62; C96 0.64 -2.27 18.01; O97 1.50 -2.69 18.63"}, "reactions": [{"sort": "a reaction in which its Mo–C bond parts", "equation": "Mo(CO)₆ → MoC₄O₄* + CO* + CO*", "reacting_bonds": {"where_the_path's_search_began": "as in a pose that reacted while it was relaxed", "bonds_to_break": ["Mo85–C96"], "pairs_that_the_search_drew_together": ["Mo85–W78", "C96–W81"]}, "outcome": "No barrier was found along this path. DFT followed it downhill to the reacted state. It starts 0.54 eV below the reactants apart, with the gas's nearest atom 2.3 Å from one of the surface's. That took a rough scan of the bonds' lengths out of a shallow minimum, which rose by no more than 0.05 eV. The product has a lower form, which a learned potential found and DFT relaxed, and the way to it wasn't calculated. The reaction energy is that form's.", "doubts": ["Some of these results are doubtful; see the notes after them."], "values": [{"quantity": "reaction energy with all the products on the surface, from the reactants apart", "eV": {"r²SCAN+rVV10": -5.55, "optB88-vdW": -4.87, "rev-vdW-DF2": -5.09, "RPBE": -2.39}, "agreement": "The slab's 3 methods with dispersion agree on the sign, and span 0.68 eV, or 12% of r²SCAN+rVV10's value. RPBE, without dispersion, has the same sign as r²SCAN+rVV10."}], "states": [{"state": "the path's start", "is": "a minimum", "energy_eV": -0.54, "lengths_Å": {"Mo85–C96": 2.07, "Mo85–W78": 5.06, "C96–W81": 4.5}, "bonded_neighbours_Å": {"W78": "C66 2.15, C64 2.16, C63 2.16", "W81": "C69 2.16, C66 2.16, C62 2.16", "Mo85": "C94 2.01, C92 2.05, C86 2.06, C96 2.07, C90 2.07, C88 2.07", "C96": "O97 1.14, Mo85 2.07"}, "bader_charges_e": {"W78": 0.71, "W81": 0.73, "Mo85": 1.46, "C96": 0.95, "sum over the atoms from the gas": -0.11}, "work_function_eV": 4.46, "dipole_e_Å": 0.33, "other_bonds_since_the_reactants": "W75–O95 formed"}, {"state": "the path's end", "is": "a minimum", "energy_eV": -5.4, "lengths_Å": {"Mo85–C96": 2.8, "Mo85–W78": 3.68, "C96–W81": 2.27}, "bonded_neighbours_Å": {"W78": "C94 1.99, C63 2.18, C64 2.20, C66 2.26", "W81": "C69 2.17, C62 2.17, C66 2.18, C96 2.27, O97 2.40", "Mo85": "C86 2.01, C92 2.05, C90 2.05, C88 2.23", "C96": "O97 1.21, W82 2.01, W81 2.27"}, "bader_charges_e": {"W78": 1.08, "W81": 1.06, "Mo85": 1.07, "C96": 0.25, "sum over the atoms from the gas": -3.35}, "work_function_eV": 5.34, "dipole_e_Å": -0.1, "other_bonds_since_the_reactants": "W73–C88, W73–O89, W75–C94, W75–O95, W78–C94, W79–C90, W80–C90, W80–O91 and 4 more formed, and Mo85–C94 parted"}, {"state": "the settled product", "bonded_neighbours_Å": {"W78": "C94 2.00, C63 2.17, C64 2.23, C66 2.26", "W81": "C69 2.14, C66 2.17, C62 2.18, C96 2.26, O97 2.41", "Mo85": "C86 2.01, C90 2.05, C92 2.06, C88 2.20", "C96": "O97 1.21, W82 2.00, W81 2.26"}, "bader_charges_e": {"W78": 1.06, "W81": 1.12, "Mo85": 1.07, "C96": 0.25}, "work_function_eV": 5.33, "dipole_e_Å": -0.09}], "positions_Å": {"the settled product": "C62 4.19 -1.45 13.09; C63 1.68 0.00 13.10; C64 1.67 2.92 13.08; C66 4.20 1.44 13.13; C69 6.71 -0.02 13.10; W73 7.59 4.35 14.53; W74 2.54 -1.45 14.49; W78 2.44 1.43 14.54; W79 2.47 4.38 14.49; W80 7.57 -1.46 14.50; W81 5.08 -0.02 14.48; W82 5.09 2.81 14.51; W83 5.05 5.83 14.49; Mo85 3.91 4.06 16.70; C86 4.31 5.35 18.20; O87 4.50 6.14 19.00; C88 5.92 4.67 16.03; O89 7.01 4.39 16.62; C90 2.83 5.73 16.22; O91 2.45 6.85 16.64; C92 2.55 3.08 17.88; O93 1.77 2.60 18.57; C94 2.38 0.15 16.07; O95 2.39 -0.84 16.77; C96 5.25 1.57 16.07; O97 5.29 0.60 16.79"}, "notes_on_the_results": {"doubts": ["Its path starts from a shallow minimum 4.64 eV above the bound molecule in r²SCAN+rVV10, so a molecule that has settled needs at least that much.", "By the path's end, W75–C94 and W78–C94 formed, and Mo85–C94 parted too. The energies include that."]}}], "other_sorts_that_were_searched": [{"sort": "scission of its Mo–CO bond", "equation": "Mo(CO)₆ → Mo(CO)₅* + CO*", "outcome": "DFT followed it, but its top, its product or its rate was unsound, so its values are left out. As calculated it wasn't clearly faster than those that are given, though it might be."}], "rates": {"about": "Rates are by transition-state theory, from each named method's energies on r²SCAN+rVV10's structures, with a value for each temperature. The spread is the range of the methods' logarithms. rev-vdW-DF2 and optB88-vdW are close kin, so their agreement shows little. Gases are ideal, with their translation, rigid rotation, symmetry number and spin. Calculated vibrations are r²SCAN+rVV10's harmonic ones, of the whole molecule and of the surface's light atoms that it engages. A small imaginary one counts as real, and any under 50 cm⁻¹ is raised to that. Every site is taken to cover 0.2 nm², to match the calculated one, to ignore its neighbours and to trap each molecule that strikes it while it's empty. Desorption follows from that by detailed balance. “At once” marks a constant over kT/h, about 10¹³ s⁻¹, where this theory fails and no spread is given. A reaction's rate is how fast an unreacted site is converted for good, if that were its only reaction. A product can fall back until its by-product leaves, or until a further step uses it up, which is assumed to take a second. Only the time that a site spends unreacted is counted, so a rate can exceed that step's. A reaction with no barrier, whose product lies below the bound molecule, is taken straight from the gas, with no wait as that molecule, so its rate is an upper limit. The rate includes the wait for a molecule, so it can't exceed the collisions, and methods that all reach that limit may still differ on the barrier. Tunnelling, other conformers and a weakly bound molecule's free gliding are left out, so the spread isn't the whole error. These are single steps on an ideal face, and not rates of growth.", "celsius": [150, 250, 350, 450], "gas_pressure_Pa": 10, "log10_collisions_with_a_site_per_second": [4.2, 4.2, 4.1, 4.1], "the_whole_molecule": {"vibrations": "calculated", "entropy_of_adsorption_J_per_mol_K_at_250_C_and_1_bar": -251, "desorption": {"log10_prefactor_per_second_at_250_C": 21.0, "arrhenius_activation_energy_eV_at_250_C": {"r²SCAN+rVV10": 5.2, "rev-vdW-DF2": 4.67, "optB88-vdW": 4.45}, "log10_rate_constant_per_second": {"r²SCAN+rVV10": [-40.9, -29.0, -21.0, -15.3], "rev-vdW-DF2": [-34.6, -24.0, -16.8, -11.6], "optB88-vdW": [-31.9, -21.8, -14.9, -10.0], "spread": [9.0, 7.2, 6.1, 5.3]}}, "log10_share_of_sites_taken_if_it_did_not_react": {"r²SCAN+rVV10": [0.0, 0.0, 0.0, 0.0], "rev-vdW-DF2": [0.0, 0.0, 0.0, 0.0], "optB88-vdW": [0.0, 0.0, 0.0, 0.0], "spread": [0.0, 0.0, 0.0, 0.0]}}, "reactions": [{"equation": "Mo(CO)₆ → MoC₄O₄* + CO* + CO*", "note": "No barrier was found on the path to its product, so its rate is an upper limit.", "vibrations": "calculated", "log10_chance_that_a_colliding_molecule_reacts_before_it_leaves": {"r²SCAN+rVV10": [0.0, 0.0, 0.0, 0.0], "rev-vdW-DF2": [0.0, 0.0, 0.0, 0.0], "optB88-vdW": [0.0, 0.0, 0.0, 0.0], "spread": [0.0, 0.0, 0.0, 0.0]}, "log10_rate_per_site_per_second": {"r²SCAN+rVV10": [4.2, 4.2, 4.1, 4.1], "rev-vdW-DF2": [4.2, 4.2, 4.1, 4.1], "optB88-vdW": [4.2, 4.2, 4.1, 4.1], "spread": [0.0, 0.0, 0.0, 0.0]}}]}, "run_times": ["placing of the adsorbate's starts, by geometry alone: 6 s on 4 vCPUs (AMD EPYC).", "relaxations with a learned potential, and not DFT, 2 runs (97 atoms): 3 to 36 s each on one shared H100.", "anneals by molecular dynamics, and relaxations with a learned potential, and not DFT, 4 runs (97 atoms): 26 to 85 s each on one shared H100.", "search for poses with the learned potential PET-MAD-S 1.6.0 and D3 (97 atoms): 929 s on 16 vCPUs (Intel Xeon).", "r²SCAN+rVV10 relaxation, with the learned potential PET-MAD choosing the steps, 10 runs (84 to 97 atoms): 102 to 1,177 s each on 16 vCPUs (AMD EPYC, Intel Xeon).", "r²SCAN+rVV10 single point, with a search for lower electronic states, 13 runs (84 to 97 atoms): 455 to 2,605 s each on 16 vCPUs (AMD EPYC, Intel Xeon).", "r²SCAN+rVV10 relaxation of a molecule in the DFT code, with the learned potential PET-MAD choosing the steps (13 atoms): 85 s on 8 vCPUs (AMD EPYC).", "r²SCAN+rVV10 single point of a molecule in the DFT code, with a search for lower electronic states (13 atoms): 46 s on 8 vCPUs (AMD EPYC).", "search for the step's paths with the learned potential PET-MAD and D3(BJ) (97 atoms): 2,836 s on 16 vCPUs (Intel Xeon).", "r²SCAN+rVV10 search for saddles and their ends in the DFT code, with the learned potential PET-MAD choosing the steps, 3 runs (97 atoms): 4,677 to 10,711 s each on 32 vCPUs (AMD EPYC, Intel Xeon).", "r²SCAN+rVV10 relaxation, with the learned potential PET-MAD choosing the steps, 2 runs (97 atoms): 597 to 1,231 s each on 32 vCPUs (AMD EPYC, Intel Xeon).", "r²SCAN+rVV10 single point, with a search for lower electronic states, 2 runs (97 atoms): 274 to 541 s each on 32 vCPUs (AMD EPYC).", "rev-vdW-DF2 single point, with a search for lower electronic states, 3 runs (97 atoms): 228 to 544 s each on 32 vCPUs (AMD EPYC, Intel Xeon).", "optB88-vdW single point, with a search for lower electronic states, 3 runs (97 atoms): 330 to 392 s each on 32 vCPUs (AMD EPYC, Intel Xeon).", "RPBE single point, with a search for lower electronic states, 3 runs (97 atoms): 201 to 820 s each on 32 vCPUs (AMD EPYC, Intel Xeon).", "rev-vdW-DF2 single point of a molecule in the DFT code, with a search for lower electronic states (13 atoms): 25 s on 8 vCPUs (AMD EPYC).", "optB88-vdW single point of a molecule in the DFT code, with a search for lower electronic states (13 atoms): 25 s on 8 vCPUs (AMD EPYC).", "RPBE single point of a molecule in the DFT code, with a search for lower electronic states (13 atoms): 19 s on 8 vCPUs (AMD EPYC).", "rev-vdW-DF2 single point, with a search for lower electronic states, 4 runs (84 to 97 atoms): 325 to 1,014 s each on 16 vCPUs (AMD EPYC, Intel Xeon).", "optB88-vdW single point, with a search for lower electronic states, 4 runs (84 to 97 atoms): 456 to 885 s each on 16 vCPUs (Intel Xeon).", "RPBE single point, with a search for lower electronic states, 4 runs (84 to 97 atoms): 274 to 932 s each on 16 vCPUs (AMD EPYC, Intel Xeon).", "rev-vdW-DF2 single points on 5 structures in the DFT code, with a search for lower electronic states (97 atoms): 742 s on 32 vCPUs (AMD EPYC).", "optB88-vdW single points on 5 structures in the DFT code, with a search for lower electronic states (97 atoms): 658 s on 32 vCPUs (AMD EPYC).", "RPBE single points on 5 structures in the DFT code, with a search for lower electronic states (97 atoms): 1,453 s on 32 vCPUs (Intel Xeon).", "search for the lowest product with the learned potential PET-MAD and D3(BJ) (97 atoms): 392 s on 16 vCPUs (AMD EPYC).", "r²SCAN+rVV10 search near a path's top in the DFT code, with the learned potential PET-MAD choosing the steps (97 atoms): 2,487 s on 16 vCPUs (Intel Xeon).", "rev-vdW-DF2 single points on 2 structures in the DFT code, with a search for lower electronic states (97 atoms): 737 s on 16 vCPUs (Intel Xeon).", "optB88-vdW single points on 2 structures in the DFT code, with a search for lower electronic states (97 atoms): 913 s on 16 vCPUs (Intel Xeon).", "RPBE single points on 2 structures in the DFT code, with a search for lower electronic states (97 atoms): 840 s on 16 vCPUs (Intel Xeon).", "r²SCAN+rVV10 force constants by finite differences in the DFT code, 2 runs (97 atoms): 3,617 to 8,196 s each on 16 vCPUs (Intel Xeon).", "r²SCAN+rVV10 force constants by finite differences in the DFT code (13 atoms): 432 s on 8 vCPUs (AMD EPYC)."]}